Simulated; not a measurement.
{"formula": "Ba6MgZn2", "space_group": "Immm", "property": "magnetic ground state among collinear orders", "method": {"name": "r²SCAN", "program": "dft", "known_error": "On metals with no moment on V to Ni or in an f shell in our tests, it told rightly whether a magnet has a net moment or is an antiferromagnet in 4 of 7, gave moments to 7 of 18 that have no magnetic order, and made weak magnets' moments several times too large. Its competing phases and elements may have used any of our builds. Put on one zero, their energies agreed within 0.13 meV per atom in nine of ten, but about one magnetic run in fifty ended in another state."}, "notes": ["The moments are spins alone, and a site's is that within a sphere whose radius is about 0.4 of its atom's shortest bond.", "A label such as Ba3 counts that element's sites, in the structure's order.", "r²SCAN can give a metal moments that are too large, or that the real one lacks, and can choose the wrong order."], "caution": "Some of these results are doubtful; see the notes after them.", "values": {"magnetic_order": "ferromagnetic", "kind_of_order_is_decided_in_this_method": true, "net_moment_μB_per_formula_unit": 0.53, "magnetisation_T": 0.015, "site_moments_μB": {"Ba3": 0.04, "Mg2": 0.06, "Zn1": -0.28, "Zn2": 0.08}, "spin_polarisation_at_fermi_level_percent": -7}, "structure": {"cell": {"a": 11.461, "b": 11.894, "c": 12.266}, "sites": [["Ba", "8l", 0, 0.184, 0.2431], ["Ba", "8m", 0.3201, 0, 0.3314], ["Ba", "8n", 0.2798, 0.1759, 0], ["Mg", "2a", 0, 0, 0], ["Mg", "2c", 0.5, 0.5, 0], ["Zn", "4g", 0, 0.3248, 0], ["Zn", "4j", 0.5, 0, 0.1045]], "relaxed_in": "r²SCAN", "starting_structure": "a calculated one from the Alexandria database"}, "ground_state": {"method": "r²SCAN", "program": "dft", "energy_above_hull_meV_per_atom": 27}, "notes_on_the_results": {"notes": ["By their coarse meshes of k-points, the list's energies can be several meV off.", "The polarisation is averaged over about 0.1 eV, and is negative since it favours the minority spin.", "The opposed moments on Zn are too small to count in the order's name, and over 0.5 μB they would make it ferrimagnetic.", "This is the lowest state found from ten collinear starts. The list's distances and energies, per magnetic atom, are from rougher runs with fewer k-points, on the structure relaxed from parallel spins. With the two compared states relaxed and with the full k-points, the best other state (spins opposed in none of the pairs at 4.20 Å, all at 7.72 Å and half at 8.58 Å) lies 141 meV per magnetic atom higher. The list leaves out further states, from +36 up. The atoms that count as magnetic here are half of the Zn."]}}